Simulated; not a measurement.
{"material": "amorphous SiO₂/largely crystalline HfO₂ with an oxide layer of 75% Al and 25% Ac", "family": "dipole layers between amorphous silica and largely crystalline hafnia", "design": {"dopant": "Ac", "codopant": "Al", "share": 75}, "added_cations_1e14_per_cm2": {"Ac": 1.81, "Al": 5.44}, "method": "Learned potentials made this structure. NEP89 quenched the two films, and PET-MAD relaxed them, and then, with every mass set to 25 u, melted the middle of the stack at 5000 K, held it at 3200 K for 4.5 ps, cooled it to 1400 K in 9 ps and then to 100 K, and relaxed it. r²SCAN at 500 eV (PAW, Γ point, dipole correction) then relaxed it for up to 12 steps, towards 0.12 eV/Å. Atoms tagged 0 stayed where the potentials put them, and those tagged 2 moved as one body. The undoped stacks' and crystalline oxides' values were calculated beforehand in the DFT code, with the same PAW files. A threshold shift is the vacuum step of a blank, which is the same stack with a layer of HfO₂, less this stack's.", "check_against_measurements": "This method missed its check: for six elements, differences between mean shifts were 0.32 V off, where 0.25 was allowed and predicting no change gives 0.44. That supports a large change's direction, and not its size. The other quantities are unchecked. No measured shift was compared for Ac. Measured with Al alone, in other stacks: +40 mV for each 10¹⁴/cm² (Suarez-Segovia et al., IEEE Electron Device Letters), and +0.12 V for 0.56 nm of its oxide (Zheng et al., IEEE Transactions on Electron Devices, 2022).", "limits": "There is no silicon channel, gate metal or fixed charge, and the layer was put at the interface by hand. The potentials have no explicit long-range electrostatics. PET-MAD's energies favour large dipoles more than r²SCAN's do, so it probably exaggerates differences between layers. The slab's free faces can set its gap. The melt's height is fixed by an assumed volume for each oxide, which the added thickness mostly repeats.", "note": "This is one small glass. Its step scatters from glass to glass by 0.6 to 1.2 V, depending on the layer, so only the mean of many is a prediction. A state's shares are as the DFT code divides it among the atoms, and another division would give other shares.", "zero_of_the_shifts": "The blank only adds HfO₂ to HfO₂, which should shift nothing, yet its vacuum step lies 0.26 ± 0.05 V from that of the stack with no layer, for an unknown cause. So the zero of these shifts is unsure by about that much, and those from the blank were mostly more negative than the measured ones. This layer's mean shift is negative from the blank and positive from the stack with no layer, so the calculation doesn't show which way it moves a threshold.", "threshold_shift_of_all_cells_V": {"mean": -0.082, "standard_error": 0.082, "cells": 128, "mean_from_the_stack_with_no_layer": 0.183}, "r2SCAN": {"vacuum_step_hafnia_less_silica_eV": -1.328, "slab_gap_eV": 3.734, "highest_filled_state_shares": {"O": 0.94, "Si": 0.01, "Hf": 0.02, "Al": 0.03, "Ac": 0.0}, "lowest_empty_state_shares": {"O": 0.42, "Si": 0.0, "Hf": 0.58, "Al": 0.0, "Ac": 0.0}, "threshold_shift_V": -0.347, "largest_force_left_eV_per_angstrom": 0.072, "dopants": {"Ac": {"effective_coordination_number": 5.37, "oxygen_bond_angstrom": 2.566, "share_of_its_oxygens_on_Si": 0.4, "share_of_its_oxygens_on_Hf": 0.4}, "Al": {"effective_coordination_number": 4.13, "oxygen_bond_angstrom": 1.787, "share_of_its_oxygens_on_Si": 0.41, "share_of_its_oxygens_on_Hf": 0.45}}, "Si_O_Si_bridges": 42, "oxygens_on_one_Si": 12, "O_O_bonds": 0}, "structure_from_the_learned_potentials": {"cell_angstrom": [10.5, 10.5, 29.0], "elements": "O O O Si O O O Si Si Si O O O O Si O O O O O O O O O O Si Si O O O Si Si O Si O O Si O O O Si Si Si O Si O O Si O O O O O O O O Si O Si O O Si Si O Si O Si Si O Si O O O Hf O O Hf O O Hf O O O Hf O O Hf Hf Hf O O Hf Hf O O O Hf Hf O O O O O O O Hf O Hf Hf Hf O O O O O O O Hf O O Hf O O Hf O Hf O O O Hf Hf O Hf O O O O O O O O Hf Hf O Al O O Al O Al Al Ac O O O O O O O Ac Al O O Al", "tags": "10011101101011011000001010011010111000100000101001110010001011000011011122122111111212222111221121222212211112121222111122112111111121211222212111111111111111111111", "positions_angstrom": [[9.606, 10.108, 14.717], [8.244, 7.063, 5.24], [1.873, 1.411, 7.059], [4.782, 4.261, 12.102], [0.729, 2.508, 10.373], [2.304, 5.999, 10.225], [1.326, 9.439, 7.328], [6.697, 6.335, 10.79], [9.855, 2.697, 9.627], [7.905, 9.722, 8.535], [8.966, 2.806, 14.957], [9.821, 8.393, 6.518], [8.795, 9.866, 12.064], [2.462, 1.051, 11.69], [4.308, 3.884, 6.448], [1.048, 9.418, 12.239], [6.692, 1.075, 11.706], [9.495, 9.501, 8.865], [7.973, 9.884, 5.324], [5.726, 4.216, 5.725], [7.394, 2.097, 5.592], [3.8, 10.243, 7.553], [1.914, 3.824, 12.102], [7.485, 3.846, 7.641], [7.246, 5.865, 9.334], [7.238, 3.66, 6.028], [0.405, 1.994, 6.808], [0.27, 2.018, 12.908], [6.246, 2.892, 9.846], [1.698, 5.361, 7.795], [5.001, 8.238, 12.249], [2.68, 9.256, 8.176], [6.198, 4.964, 11.66], [2.33, 9.903, 11.411], [8.641, 1.82, 10.209], [7.784, 0.582, 7.654], [1.443, 4.853, 6.264], [3.001, 4.612, 5.754], [8.034, 3.3, 12.179], [8.394, 4.509, 5.25], [8.338, 4.94, 8.499], [3.43, 1.327, 7.449], [1.965, 6.646, 8.734], [0.536, 7.417, 8.791], [7.329, 10.064, 11.536], [4.382, 4.26, 8.052], [9.333, 4.246, 9.57], [0.031, 8.687, 7.921], [7.431, 8.528, 7.497], [2.344, 9.655, 9.757], [3.69, 9.118, 11.91], [6.335, 9.177, 12.456], [0.649, 3.451, 6.172], [0.347, 5.81, 5.461], [7.119, 9.706, 9.935], [4.195, 2.248, 6.361], [9.213, 5.822, 5.776], [9.158, 5.789, 7.403], [7.319, 2.34, 10.963], [9.852, 1.128, 5.928], [1.355, 6.333, 12.685], [1.422, 2.29, 11.81], [8.248, 0.815, 6.101], [3.086, 7.684, 8.115], [8.273, 8.459, 6.081], [10.147, 2.132, 8.204], [2.242, 5.414, 11.762], [4.689, 3.201, 9.322], [3.798, 1.894, 8.921], [3.235, 1.25, 16.262], [3.729, 5.415, 12.55], [5.439, 7.341, 10.887], [9.13, 1.084, 21.484], [5.207, 9.92, 22.185], [6.846, 7.322, 17.939], [3.933, 2.778, 23.383], [5.406, 6.241, 21.872], [7.993, 9.708, 19.621], [7.469, 1.04, 17.376], [3.292, 4.229, 19.302], [7.209, 5.291, 14.316], [9.509, 7.939, 21.029], [9.678, 3.941, 17.371], [2.826, 7.803, 23.129], [6.906, 0.818, 14.541], [1.038, 4.454, 21.69], [5.3, 2.708, 21.842], [7.76, 1.041, 23.021], [0.369, 6.45, 21.672], [10.148, 1.003, 17.335], [4.52, 6.243, 19.235], [8.539, 0.933, 15.601], [2.586, 4.457, 22.992], [3.387, 9.758, 23.578], [9.003, 4.052, 21.262], [7.154, 6.967, 20.792], [10.468, 2.652, 21.949], [3.798, 0.675, 19.439], [6.006, 8.189, 22.674], [6.855, 6.028, 23.37], [3.793, 4.361, 21.347], [6.321, 4.426, 21.465], [10.167, 2.623, 19.577], [8.72, 9.562, 22.983], [1.132, 8.398, 22.22], [0.217, 6.287, 17.326], [2.321, 2.392, 19.197], [8.746, 0.915, 19.008], [8.756, 4.151, 19.262], [7.981, 7.662, 22.544], [7.505, 2.536, 19.349], [9.129, 2.711, 23.502], [2.245, 0.015, 16.599], [1.455, 2.787, 23.555], [1.557, 6.212, 23.433], [1.11, 0.795, 22.014], [0.01, 10.279, 19.512], [8.266, 7.798, 19.164], [6.256, 3.099, 15.881], [5.158, 6.274, 16.199], [10.218, 9.891, 21.421], [3.86, 7.831, 21.471], [4.098, 1.321, 14.932], [6.011, 2.626, 17.907], [6.144, 0.098, 23.76], [8.032, 4.415, 15.95], [2.307, 2.615, 16.349], [7.089, 4.592, 17.883], [1.848, 7.65, 17.783], [3.15, 7.752, 19.479], [0.853, 2.766, 17.81], [9.848, 8.228, 17.705], [7.892, 4.354, 22.868], [2.412, 9.696, 19.235], [6.424, 0.98, 21.456], [1.898, 6.512, 20.274], [1.653, 4.725, 18.081], [6.654, 2.793, 23.351], [9.285, 6.087, 22.88], [3.81, 0.982, 21.507], [4.011, 6.069, 23.391], [0.92, 9.574, 17.811], [2.686, 1.177, 23.153], [4.863, 2.578, 19.708], [0.139, 6.258, 13.919], [7.929, 6.601, 11.795], [4.102, 3.756, 10.714], [10.032, 9.281, 13.155], [1.074, 5.932, 15.46], [5.641, 2.025, 14.522], [7.913, 5.088, 12.712], [7.16, 7.673, 14.813], [9.621, 7.666, 13.817], [5.06, 7.448, 13.643], [8.94, 6.159, 16.194], [4.393, 1.234, 17.514], [5.08, 3.268, 13.319], [4.522, 4.191, 17.729], [9.627, 4.849, 13.362], [3.482, 5.044, 15.348], [5.709, 5.948, 17.835], [9.563, 6.02, 19.162], [4.903, 9.676, 19.993], [9.523, 3.094, 13.307]]}, "structure_after_r2SCAN": {"cell_angstrom": [10.5, 10.5, 29.0], "elements": "O O O Si O O O Si Si Si O O O O Si O O O O O O O O O O Si Si O O O Si Si O Si O O Si O O O Si Si Si O Si O O Si O O O O O O O O Si O Si O O Si Si O Si O Si Si O Si O O O Hf O O Hf O O Hf O O O Hf O O Hf Hf Hf O O Hf Hf O O O Hf Hf O O O O O O O Hf O Hf Hf Hf O O O O O O O Hf O O Hf O O Hf O Hf O O O Hf Hf O Hf O O O O O O O O Hf Hf O Al O O Al O Al Al Ac O O O O O O O Ac Al O O Al", "tags": "10011101101011011000001010011010111000100000101001110010001011000011011122122111111212222111221121222212211112121222111122112111111121211222212111111111111111111111", "positions_angstrom": [[9.584, 10.305, 14.7], [8.244, 7.063, 5.24], [1.873, 1.411, 7.059], [4.825, 4.33, 11.946], [0.696, 2.565, 10.358], [2.287, 6.05, 10.225], [1.326, 9.439, 7.328], [6.654, 6.488, 10.607], [9.82, 2.713, 9.612], [7.905, 9.722, 8.535], [8.835, 3.076, 14.792], [9.821, 8.393, 6.518], [8.761, 10.114, 12.034], [2.433, 1.177, 11.658], [4.308, 3.884, 6.448], [1.025, 9.568, 12.209], [6.612, 1.145, 11.632], [9.495, 9.501, 8.865], [7.973, 9.884, 5.324], [5.726, 4.216, 5.725], [7.394, 2.097, 5.592], [3.8, 10.243, 7.553], [1.848, 3.922, 12.079], [7.485, 3.846, 7.641], [7.201, 5.921, 9.189], [7.238, 3.66, 6.028], [0.405, 1.994, 6.808], [0.191, 2.16, 12.883], [6.214, 2.969, 9.823], [1.698, 5.361, 7.795], [4.938, 8.36, 12.115], [2.68, 9.256, 8.176], [6.17, 5.135, 11.487], [2.295, 10.044, 11.355], [8.587, 1.863, 10.181], [7.784, 0.582, 7.654], [1.443, 4.853, 6.264], [3.001, 4.612, 5.754], [7.998, 3.46, 12.062], [8.394, 4.509, 5.25], [8.338, 4.94, 8.499], [3.43, 1.327, 7.449], [1.965, 6.646, 8.734], [0.536, 7.417, 8.791], [7.29, 10.161, 11.501], [4.382, 4.26, 8.052], [9.323, 4.273, 9.577], [0.031, 8.687, 7.921], [7.431, 8.528, 7.497], [2.288, 9.726, 9.72], [3.686, 9.311, 11.798], [6.313, 9.219, 12.4], [0.649, 3.451, 6.172], [0.347, 5.81, 5.461], [7.103, 9.723, 9.92], [4.195, 2.248, 6.361], [9.213, 5.822, 5.776], [9.158, 5.789, 7.403], [7.278, 2.42, 10.94], [9.852, 1.128, 5.928], [1.487, 6.424, 12.754], [1.369, 2.385, 11.802], [8.248, 0.815, 6.101], [3.086, 7.684, 8.115], [8.273, 8.459, 6.081], [10.147, 2.132, 8.204], [2.246, 5.462, 11.735], [4.665, 3.213, 9.298], [3.798, 1.894, 8.921], [3.039, 1.613, 15.971], [3.757, 5.446, 12.448], [5.375, 7.476, 10.75], [8.861, 1.542, 21.194], [4.937, 10.379, 21.895], [6.678, 7.731, 17.744], [3.664, 3.236, 23.093], [5.136, 6.7, 21.582], [7.841, 10.149, 19.472], [7.329, 1.347, 17.163], [3.129, 4.642, 18.994], [7.11, 5.589, 14.099], [9.252, 8.388, 20.777], [9.506, 4.358, 17.127], [2.557, 8.262, 22.839], [6.81, 0.939, 14.434], [0.769, 4.912, 21.4], [5.03, 3.166, 21.552], [7.491, 1.5, 22.731], [0.099, 6.909, 21.382], [9.997, 1.416, 17.095], [4.306, 6.663, 18.988], [8.46, 1.197, 15.443], [2.317, 4.915, 22.702], [3.118, 10.217, 23.288], [8.729, 4.487, 20.984], [6.902, 7.411, 20.517], [10.198, 3.111, 21.659], [3.552, 1.108, 19.155], [5.736, 8.648, 22.384], [6.585, 6.487, 23.08], [3.523, 4.82, 21.057], [6.051, 4.885, 21.175], [9.959, 3.055, 19.324], [8.451, 10.021, 22.693], [0.862, 8.857, 21.93], [0.01, 6.692, 17.128], [2.124, 2.794, 18.917], [8.558, 1.344, 18.782], [8.549, 4.566, 18.99], [7.712, 8.121, 22.254], [7.294, 2.956, 19.066], [8.86, 3.17, 23.212], [2.071, 0.352, 16.269], [1.186, 3.245, 23.265], [1.287, 6.671, 23.143], [0.841, 1.254, 21.724], [-0.172, 10.681, 19.233], [8.093, 8.24, 18.941], [6.167, 3.346, 15.647], [5.124, 6.823, 16.005], [9.948, 10.35, 21.131], [3.59, 8.29, 21.181], [3.958, 1.599, 14.678], [5.803, 3.035, 17.644], [5.874, 0.557, 23.47], [7.882, 4.726, 15.722], [2.078, 2.942, 16.07], [6.901, 4.996, 17.619], [1.65, 8.066, 17.456], [2.926, 8.205, 19.174], [0.693, 3.195, 17.535], [9.625, 8.634, 17.473], [7.623, 4.813, 22.578], [2.208, 10.131, 18.882], [6.154, 1.438, 21.166], [1.613, 7.057, 19.983], [1.449, 5.132, 17.888], [6.384, 3.252, 23.061], [9.015, 6.546, 22.59], [3.54, 1.44, 21.217], [3.742, 6.528, 23.101], [0.698, 9.997, 17.481], [2.416, 1.636, 22.863], [4.637, 3.025, 19.426], [0.033, 6.495, 13.745], [7.916, 6.776, 11.55], [4.03, 3.836, 10.627], [9.991, 9.512, 13.109], [0.852, 6.297, 15.319], [5.567, 2.178, 14.36], [7.854, 5.32, 12.538], [7.015, 8.025, 14.832], [9.555, 7.891, 13.618], [4.8, 7.587, 13.507], [8.725, 6.517, 16.006], [4.186, 1.651, 17.244], [5.27, 3.264, 13.003], [4.387, 4.655, 17.44], [9.574, 5.074, 13.169], [3.336, 5.948, 14.928], [5.538, 6.347, 17.627], [9.354, 6.439, 18.976], [4.662, 10.117, 19.722], [9.471, 3.315, 13.177]]}, "run_times": ["melt and quench of 2 cells with the learned potential PET-MAD, 64 runs (164 atoms): 2,962 to 7,570 s each on 4 vCPUs (AMD EPYC).", "r²SCAN relaxation, 128 runs (164 atoms): 256 to 1,338 s each on 16 vCPUs (AMD EPYC, Intel Xeon).", "HSE06 single point, 4 runs (164 atoms): 573 to 1,251 s each on 16 vCPUs (AMD EPYC, Intel Xeon)."]}